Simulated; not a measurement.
{"formula": "Cu4TiTe4", "space_group": "I-42m", "property": "dielectric response", "method": {"name": "r²SCAN perturbation theory, at 0 K", "program": "dft", "known_error": "In our tests against measurements, in r²SCAN, electronic permittivities over 5, in transition metals' compounds, were typically 16% too high (12 crystals), and static ones under 20 in those compounds were 13% off (10, mostly measured at room temperature)."}, "notes": ["In our tests on crystals that have gaps under 1.5 eV and no Pb or Bi, the electronic permittivity was up to 40% off.", "Our six compounds of Cu had electronic permittivities 15 to 38% too high.", "The indices and the reflectance, at normal incidence, hold well below the gap and above the vibrations, and the polarisability is by Clausius and Mossotti's relation. A single permittivity is a mean over directions, and the single index and the reflectance follow from the mean electronic permittivity. The principal indices are listed lowest first, and the birefringence is their spread.", "Tensors have x along a and y in the plane of a and b, and a Born tensor is that of the atom at its site's listed position, with a row for each direction of the field. An element's sites are numbered in the structure's order.", "The listed frequencies are harmonic, at Γ and transverse, with each degenerate set given once. Stability away from Γ wasn't calculated.", "The static permittivity is for a cell that keeps its shape, so it leaves out any part from a piezoelectric strain.", "The values leave out spin–orbit coupling.", "The remaining notes are on the crystal's structure and ground state.", "r²SCAN puts Cu's and Ag's filled d levels too high, so such a compound's gap is typically 0.6 to 1.1 eV too narrow, and can close."], "caution": "Some of these results are doubtful; see the notes after them.", "values": {"static_permittivity": 12.7, "electronic_permittivity": 11.9, "ionic_permittivity": 0.81, "refractive_index": 3.44, "principal_refractive_indices": [3.424, 3.424, 3.479], "birefringence": 0.055, "reflectance_below_the_gap": 0.302, "electronic_polarisability_Å3_per_formula_unit": 40.0, "static_permittivity_tensor": [[12.6, 0, 0], [0, 12.6, 0], [0, 0, 12.8]], "electronic_permittivity_tensor": [[11.7, 0, 0], [0, 11.7, 0], [0, 0, 12.1]], "born_charges_e": [{"site": "Cu1", "mean": 0.43, "tensor": [[0.45, 0, 0], [0, 0.48, 0], [0, 0, 0.36]]}, {"site": "Cu2", "mean": 0.77, "tensor": [[0.8, 0.23, 0], [0.23, 0.8, 0], [0, 0, 0.71]]}, {"site": "Ti", "mean": 1.56, "tensor": [[1.45, 0, 0], [0, 1.45, 0], [0, 0, 1.8]]}, {"site": "Te", "mean": -0.99, "tensor": [[-0.99, -0.76, -0.72], [-0.76, -0.99, -0.72], [-0.63, -0.63, -0.99]]}], "infrared_active_frequencies_cm-1": [64, 81, 117, 127, 140, 143, 163, 166, 181, 277, 281], "permittivity_that_each_adds": [0.0, 0.0, 0.31, 0.03, 0.04, 0.0, 0.05, 0.05, 0.02, 0.19, 0.1], "other_optical_frequencies_cm-1": [74, 95, 124, 148, 164, 191], "highest_polar_longitudinal_frequency_cm-1": 285}, "structure": {"cell": {"a": 5.959, "c": 12.052}, "sites": [["Cu", "4c", 0, 0.5, 0], ["Cu", "4e", 0, 0, 0.2367], ["Ti", "2a", 0, 0, 0], ["Te", "8i", 0.2426, 0.2426, 0.3745]], "relaxed_in": "r²SCAN", "starting_structure": "a calculated one, made by putting other elements into a structure from the Materials Project or the Crystallography Open Database and relaxing it with the learned potential PET-OMat"}, "ground_state": {"method": "r²SCAN", "program": "dft", "energy_above_hull_meV_per_atom": 0, "magnetic_order": "none"}, "notes_on_the_results": {"notes": ["The k-mesh may be coarse for the vibrations. It wasn't refined further, since a small error in their forces would change the static permittivity by under 4%.", "The least direct gap is only 1.32 eV in r²SCAN, whose gaps are usually too narrow, so the electronic permittivity and the figures that grow with it may be too large. In our tests r²SCAN's ε∞ was 7% above measurement in GaAs, but 29% in Cu₂O, whose band edge has d states.", "Of the 0.81 that the ions add to the mean permittivity, 0.31 comes from the vibration at 117 cm⁻¹ (kinetic energy 63% Cu and 31% Te), 0.19 from that at 277 cm⁻¹ (74% Ti and 22% Te) and 0.10 from that at 281 cm⁻¹ (76% Ti and 21% Te). The polar vibrations' mean frequency, weighted by what each adds and taken over inverse squares, is 152 cm⁻¹.", "The lowest optical vibration's kinetic energy is 64% Te and 36% Cu, and the highest one's 76% Ti and 21% Te."]}, "run_times": {"this_property": ["r²SCAN DFPT Γ-point phonons, permittivity and Born charges with their ground state (9 atoms, 147 k-points, further k-points of its own for the field's response): 64 s on 16 vCPUs (AMD EPYC)."]}}